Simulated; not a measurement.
{"formula": "BiPdPtO6", "space_group": "P-31c", "property": "electric field gradients and quadrupole couplings", "method": {"name": "r²SCAN", "program": "dft", "known_error": "In our tests on 74 crystals, 83 quadrupole couplings of various elements lay typically 10% from the measured ones, and within 25% four times in five, though small ones can be far off."}, "notes": ["The gradients are for atoms at rest. Vzz is the tensor's principal value of largest size. A coupling is the size of eQVzz/h, for the isotope's tabulated quadrupole moment Q (Stone, IAEA, INDC(NDS)-0833, 2021, and for Bi arXiv:2503.19488). The gradients are calculated with harder PAW data than usual, which can change the gradients at elements other than Bi by about a tenth.", "Spin–orbit coupling is left out, which can move the gradients at and beside Bi and Pt. In our tests it moved some heavy elements' by next to nothing, and Bi's in Bi₂Se₃ by over half."], "caution": "Some of these results are doubtful; see the notes after them.", "structure": {"cell": {"a": 5.231, "c": 9.441}, "sites": [["Bi", "2b", 0, 0, 0], ["Pd", "2c", "1/3", "2/3", 0.25], ["Pt", "2d", "2/3", "1/3", 0.25], ["O", "12i", 0.0004, 0.3632, 0.6354]], "relaxed_in": "r²SCAN", "starting_structure": "a calculated one from the Alexandria database"}, "values": {"sites": {"Bi": {"Vzz_1e21_V_per_m2": -11.6, "asymmetry": 0.0, "Vzz_axis": "along c", "isotope": "209Bi", "quadrupole_coupling_size_MHz": 119, "highest_NQR_line_MHz": 19.8}, "Pd": {"Vzz_1e21_V_per_m2": null}, "Pt": {"Vzz_1e21_V_per_m2": null}, "O": {"Vzz_1e21_V_per_m2": -14.7, "asymmetry": 0.04, "isotope": "17O", "quadrupole_coupling_size_MHz": 9.07, "highest_NQR_line_MHz": 2.72}}}, "ground_state": {"method": "r²SCAN", "program": "dft", "energy_above_hull_meV_per_atom": 39, "magnetic_order": "none"}, "notes_on_the_results": {"notes": ["In 10²¹ V/m², Vzz comes out as −1.42 (asymmetry 0.00) at Pd and −1.0 (asymmetry 0.00) at Pt. That isn't given as a value, since it's what is left of large parts that cancel, on which our codes have disagreed.", "By Löwdin's projections, Bi's p orbital along the axis of Vzz holds 0.54 electrons, and the two across it 0.49 each on average. These counts move charge from anions to cations, so they compare only between sites with like neighbours, and to about 0.03 electron. In our tests an imbalance of under 0.2 electron followed the gradient poorly.", "At O, a coarser mesh of k-points may change the gradient by up to a quarter, or by 0.04 × 10²¹ V/m² where it is small.", "The remaining notes are on the crystal's structure and ground state.", "Spin–orbit coupling takes the ground state's density of states at the Fermi level from 0.23 to 0.27 per eV per atom."]}, "run_times": {"this_property": ["r²SCAN single point with electric field gradients, 2 runs (18 atoms, 800 eV cutoff): 21 s (600 k-points) and 32 s (1,008 k-points) on 16 vCPUs (AMD EPYC).", "r²SCAN single point (18 atoms, 600 k-points): 15 s on 16 vCPUs (AMD EPYC).", "Together these used 18 vCPU-minutes."]}}